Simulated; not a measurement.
{"formula": "TiO2", "space_group": "P4_2/mnm", "property": "the elastic constants, and the bulk, shear and Young's moduli", "method": {"name": "small strains, starting from the crystal as relaxed in revPBE+D3", "program": "our DFT code", "run_in": "revPBE+D3", "as_run": ["Our DFT code strained the relaxed crystal, in revPBE+D3."], "in_general": "The cell is strained slightly along each independent direction, its atoms are relaxed, and the elastic constants are read from the stresses, in the ground state's own method and magnetic order. The moduli are Hill's means for a dense polycrystal at 0 K. They say how a perfect crystal gives at first, and nothing of when it yields or breaks. Our DFT code, VASP or ABINIT gives the forces and stresses, and our own scripts fit the constants to them. Outside our DFT code they also relax the atoms, and they correct VASP's stress for its cutoff."}, "notes": ["Our DFT code strained the relaxed crystal, in revPBE+D3."], "caution": "Some of these results are doubtful; see the notes after them.", "structure": {"cell": {"a": 4.604, "c": 2.956}, "sites": [["Ti", "2a", 0, 0, 0], ["O", "4f", 0.3041, 0.3041, 0]], "relaxed_in": "revPBE+D3", "starting_structure": "a measured one from the Crystallography Open Database"}, "values": {"bulk_modulus_in_GPa": 219, "shear_modulus_in_GPa": 105, "Young's_modulus_in_GPa": 271}, "notes_on_the_results": {"notes": ["Elastic constants in GPa (atoms relaxed under strains of about 1%, x along a and y in the plane of a and b): C₁₁ = 262, C₁₂ = 197, C₁₃ = 154, C₃₃ = 478, C₄₄ = 118, C₆₆ = 229.", "A polycrystal, by Hill's mean: bulk modulus 219 GPa, shear modulus 105 GPa, Young's modulus 271 GPa, Poisson's ratio 0.29. The crystal is so anisotropic that the mean is only a rough guide, since Reuss's and Voigt's bounds put the shear modulus between 83.4 and 126 GPa."]}, "run_times": {"this_calculation": ["Our DFT code, revPBE+D3 relaxation in a fixed cell for the elastic constants, 5 runs (6 atoms, 300 k-points): from 1 s (1 step) to 9 s (4 steps) on 4 vCPUs, summing to 33 s."]}}